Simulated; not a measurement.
{"formula": "YSc2N3", "space_group": "Immm", "property": "relaxed structure and formation energy", "method": {"name": "r²SCAN", "program": "dft", "known_error": "On compounds other than oxides and halides in our tests, it missed measured formation enthalpies by 0.06 eV per atom and volumes by 1.6% on average. Its competing phases and elements may have used any of our builds. Put on one zero, their energies agreed within 0.13 meV per atom in nine of ten, but about one magnetic run in fifty ended in another state."}, "notes": ["A learned potential took the relaxation's first steps, and DFT finished it. No distortion of lower symmetry was looked for, except any that an order of spins or orbitals brings, so the crystal may be unstable against one.", "The hull is built from a list of measured and predicted phases of these elements, in the same method. Most of those were relaxed by a learned potential and then loosely by DFT, which in a few left the potential's cell as it was.", "In our tests the cohesive energies of 22 transition metals missed by 0.4 eV per atom on average, and a compound carries its elements' errors in proportion.", "A label such as N1 counts that element's sites, in the structure's order.", "The formation energy is relative to hcp Y (ferromagnetic in r²SCAN, unlike the real metal; the moments lower that metal by about 40 meV per Y atom), hcp Sc (ferromagnetic in r²SCAN, unlike the real metal; the moments lower that metal by about 40 meV per Sc atom) and N₂ molecules.", "Our list of phases has no other structure of this formula, so none was compared."], "caution": "Some of these results are doubtful; see the notes after them.", "values": {"formation_energy_eV_per_atom": -2.044, "energy_above_hull_meV_per_atom": 62, "cohesive_energy_eV_per_atom": 6.47, "band_gap_eV": 0.4, "gap_is_direct": false, "least_direct_gap_eV": 0.93, "density_g_per_cm3": 4.89, "volume_Å3_per_atom": 12.51, "magnetic_order": "none", "dimensions_of_bonding": 3, "is_polar": false, "nearest_neighbours_Å": {"Sc–N": 2.24, "Y–N": 2.33}, "neighbours": {"Y": "6 N (2 at 2.33 and 4 at 2.38 Å), 10 Sc (2 at 3.26 and 8 at 3.30 Å) and 2 Y at 3.27 Å [YN₆ octahedron, angles 87 to 93°]", "Sc": "6 N (2 at 2.24 and 4 at 2.33 Å), 5 Y (1 at 3.26 and 4 at 3.30 Å) and 7 Sc (6 at 3.27 and 1 at 3.32 Å) [ScN₆ octahedron]", "N1": "4 Sc at 2.33 Å and 2 Y at 2.33 Å", "N2": "4 Sc (2 at 2.24 and 2 at 2.33 Å) and 2 Y at 2.38 Å"}, "lowest_mixture_of_other_formulas": [{"formula": "ScN", "space_group": "Fm-3m", "share_of_atoms": 0.667, "formation_energy_eV_per_atom": -2.18, "structure_is_from": "the Materials Project"}, {"formula": "YN", "space_group": "Fm-3m", "share_of_atoms": 0.333, "formation_energy_eV_per_atom": -1.959, "structure_is_from": "the Materials Project"}], "energy_above_that_mixture_meV_per_atom": 62}, "structure": {"cell": {"a": 3.27, "b": 4.663, "c": 9.843}, "sites": [["Y", "2a", 0, 0, 0], ["Sc", "4i", 0, 0, 0.3315], ["N", "2d", 0.5, 0, 0.5], ["N", "4j", 0.5, 0, 0.1762]], "relaxed_in": "r²SCAN", "before_relaxation": {"source": "a calculated one from the Alexandria database", "space_group": "Immm", "cell": {"a": 3.287, "b": 4.684, "c": 9.885}, "sites": [["Y", "2a", 0, 0, 0], ["Sc", "4i", 0, 0, 0.3315], ["N", "2d", 0.5, 0, 0.5], ["N", "4j", 0.5, 0, 0.1763]]}}, "notes_on_the_results": {"notes": ["With a gap as narrow as this crystal's, r²SCAN can put the wrong valley lowest, as it does in Ge.", "Through its 6 N, Y shares edges with 2 Y and 10 Sc, and corners with 2 Y (Y–N–Y 180°) and 4 Sc. Through its 6 N, Sc shares edges with 5 Y and 7 Sc, and corners with 2 Y and 4 Sc (Sc–N–Sc 176 to 180°).", "No moments survive from a start with parallel spins.", "The band gap is indirect, from Γ to the zone-boundary point k = (0.5, 0, 0.5). The least direct gap lies at the zone-boundary point k = (0.5, 0, 0.5). Here k is in the reciprocal axes of the conventional cell.", "In r²SCAN, a gap as narrow as this crystal's is often half the real one, or less."]}, "run_times": {"relaxation_and_ground_state": ["The learned potential PET-MAD, first guess at the structure, which DFT may not use (6 atoms): 11 s on 4 vCPUs (Intel Xeon).", "r²SCAN single point, 3 runs (6 atoms): from 7 s (128 k-points, spin-polarised) to 14 s (512 k-points) on 4 vCPUs (AMD EPYC), summing to 30 s.", "r²SCAN relaxation (6 atoms, 243 k-points, 6 steps): 13 s on 4 vCPUs (AMD EPYC).", "r²SCAN single point with band energies, 2 runs (6 atoms, 320 k-points): 10 s (bands at 23 k-points) and 18 s (bands at 249 k-points) on 4 vCPUs (AMD EPYC).", "Together these used 5.5 vCPU-minutes."]}}